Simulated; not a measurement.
{"formula": "CH5SeSBr3", "space_group": "P1", "property": "electric field gradients and quadrupole couplings", "method": {"name": "r²SCAN+rVV10", "program": "dft", "known_error": "In our tests on 74 crystals, 83 quadrupole couplings of various elements lay typically 10% from the measured ones, and within 25% four times in five, though small ones can be far off."}, "notes": ["The gradients are for atoms at rest. Vzz is the tensor's principal value of largest size. A coupling is the size of eQVzz/h, for the isotope's tabulated quadrupole moment Q (Stone, IAEA, INDC(NDS)-0833, 2021). A site's number counts its element's sites in the structure's order.", "Our tests had no ²H. Where water or a CH₃, NH₃ or NH₄ group turns, a measured coupling is an average, and can be far smaller."], "caution": "The crystal's structure or ground state is in some doubt; see the notes after the results.", "values": {"sites": {"C1": {"Vzz_1e21_V_per_m2": 4.03, "asymmetry": 0.01}, "C2": {"Vzz_1e21_V_per_m2": 3.92, "asymmetry": 0.08}, "H1": {"Vzz_1e21_V_per_m2": 2.74, "asymmetry": 0.05, "isotope": "2H", "quadrupole_coupling_size_MHz": 0.189, "highest_NQR_line_MHz": 0.145}, "H2": {"Vzz_1e21_V_per_m2": 2.77, "asymmetry": 0.05, "isotope": "2H", "quadrupole_coupling_size_MHz": 0.191, "highest_NQR_line_MHz": 0.146}, "H3": {"Vzz_1e21_V_per_m2": 2.74, "asymmetry": 0.05, "isotope": "2H", "quadrupole_coupling_size_MHz": 0.189, "highest_NQR_line_MHz": 0.144}, "H4": {"Vzz_1e21_V_per_m2": 1.47, "asymmetry": 0.1, "isotope": "2H", "quadrupole_coupling_size_MHz": 0.101, "highest_NQR_line_MHz": 0.078}, "H5": {"Vzz_1e21_V_per_m2": 1.44, "asymmetry": 0.08, "isotope": "2H", "quadrupole_coupling_size_MHz": 0.099, "highest_NQR_line_MHz": 0.077}, "H6": {"Vzz_1e21_V_per_m2": 1.44, "asymmetry": 0.08, "isotope": "2H", "quadrupole_coupling_size_MHz": 0.099, "highest_NQR_line_MHz": 0.076}, "H7": {"Vzz_1e21_V_per_m2": 1.46, "asymmetry": 0.1, "isotope": "2H", "quadrupole_coupling_size_MHz": 0.101, "highest_NQR_line_MHz": 0.078}, "H8": {"Vzz_1e21_V_per_m2": 2.78, "asymmetry": 0.06, "isotope": "2H", "quadrupole_coupling_size_MHz": 0.192, "highest_NQR_line_MHz": 0.147}, "H9": {"Vzz_1e21_V_per_m2": 2.82, "asymmetry": 0.06, "isotope": "2H", "quadrupole_coupling_size_MHz": 0.195, "highest_NQR_line_MHz": 0.149}, "H10": {"Vzz_1e21_V_per_m2": 2.74, "asymmetry": 0.05, "isotope": "2H", "quadrupole_coupling_size_MHz": 0.189, "highest_NQR_line_MHz": 0.145}, "Se1": {"Vzz_1e21_V_per_m2": -83.9, "asymmetry": 0.15}, "Se2": {"Vzz_1e21_V_per_m2": -81.7, "asymmetry": 0.08}, "S1": {"Vzz_1e21_V_per_m2": -14.2, "asymmetry": 0.3, "isotope": "33S", "quadrupole_coupling_size_MHz": 23.9, "highest_NQR_line_MHz": 12.1}, "S2": {"Vzz_1e21_V_per_m2": -14.5, "asymmetry": 0.34, "isotope": "33S", "quadrupole_coupling_size_MHz": 24.3, "highest_NQR_line_MHz": 12.4}, "Br1": {"Vzz_1e21_V_per_m2": 70.3, "asymmetry": 0.16, "Vzz_axis": "towards a neighbouring Se", "isotope": "79Br", "quadrupole_coupling_size_MHz": 525, "highest_NQR_line_MHz": 263}, "Br2": {"Vzz_1e21_V_per_m2": 48.5, "asymmetry": 0.07, "Vzz_axis": "towards a neighbouring Se", "isotope": "79Br", "quadrupole_coupling_size_MHz": 362, "highest_NQR_line_MHz": 181}, "Br3": {"Vzz_1e21_V_per_m2": 18.7, "asymmetry": 0.14, "Vzz_axis": "at 88° to the line to its nearest atom, an H", "isotope": "79Br", "quadrupole_coupling_size_MHz": 140, "highest_NQR_line_MHz": 70.0}, "Br4": {"Vzz_1e21_V_per_m2": 26.5, "asymmetry": 0.07, "Vzz_axis": "towards a neighbouring Se", "isotope": "79Br", "quadrupole_coupling_size_MHz": 198, "highest_NQR_line_MHz": 99.1}, "Br5": {"Vzz_1e21_V_per_m2": 56.8, "asymmetry": 0.07, "Vzz_axis": "towards a neighbouring Se", "isotope": "79Br", "quadrupole_coupling_size_MHz": 424, "highest_NQR_line_MHz": 212}, "Br6": {"Vzz_1e21_V_per_m2": 72.2, "asymmetry": 0.11, "Vzz_axis": "towards a neighbouring Se", "isotope": "79Br", "quadrupole_coupling_size_MHz": 539, "highest_NQR_line_MHz": 270}}}, "structure": {"cell": {"a": 5.115, "b": 8.326, "c": 9.109, "alpha": 88.08, "beta": 89.08, "gamma": 89.94}, "sites": [["C", "1a", 0, 0, 0], ["C", "1a", -0.0092, 0.5841, 0.2732], ["H", "1a", -0.0058, 0.5171, 0.1729], ["H", "1a", 0.1665, 0.6564, 0.2822], ["H", "1a", 0.1711, 1.0755, 0.0129], ["H", "1a", 0.1974, 0.025, 0.7563], ["H", "1a", 0.1816, 0.3477, 0.3773], ["H", "1a", 0.7881, 0.3482, 0.3755], ["H", "1a", 0.8092, 0.0263, 0.7576], ["H", "1a", 0.816, 0.658, 0.2808], ["H", "1a", 1.0062, 0.8948, 0.0736], ["H", "1a", 0.8218, 0.0688, 0.0173], ["Se", "1a", 0.5241, 0.4733, 0.8383], ["Se", "1a", 0.464, 0.9546, 0.3698], ["S", "1a", -0.0173, 0.4445, 0.4293], ["S", "1a", 0.0017, 0.9265, 0.8143], ["Br", "1a", 0.0049, 1.0035, 0.4242], ["Br", "1a", 0.5016, 0.7198, -0.0105], ["Br", "1a", 0.4864, 0.2492, 0.2163], ["Br", "1a", 0.5055, 0.21, 0.6775], ["Br", "1a", 0.4818, 0.7149, 0.5375], ["Br", "1a", 0.9775, 0.4199, 0.8917]], "relaxed_in": "r²SCAN+rVV10", "starting_structure": "a calculated one from the Alexandria database"}, "ground_state": {"method": "r²SCAN+rVV10", "program": "dft", "energy_above_hull_meV_per_atom": 24, "magnetic_order": "none"}, "notes_on_the_results": {"notes": ["By Löwdin's projections, Br1's p orbital along the axis of Vzz holds 1.29 electrons, and the two across it 1.93 each on average; Br5's p orbital along the axis of Vzz holds 1.40 electrons, and the two across it 1.95 each on average; Br6's p orbital along the axis of Vzz holds 1.28 electrons, and the two across it 1.93 each on average. These counts move charge from anions to cations, so they compare only between sites with like neighbours, and to about 0.03 electron. In our tests such counts followed large changes of a gradient, but not always those of about 10%.", "The remaining notes are on the crystal's structure and ground state.", "The crystal's relaxation moved far from the starting structure.", "In r²SCAN+rVV10, a gap as narrow as this crystal's is often half the real one, or less."]}, "run_times": {"this_property": ["r²SCAN+rVV10 single point with electric field gradients (22 atoms, 224 k-points): 86 s on 16 vCPUs (Intel Xeon).", "r²SCAN+rVV10 single point (22 atoms, 224 k-points): 23 s on 16 vCPUs (AMD EPYC).", "Together these used 29 vCPU-minutes."]}}